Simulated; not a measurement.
{"formula": "Ca3N2", "space_group": "P-3m1", "property": "refractive index and optical absorption", "method": {"name": "r²SCAN by independent particles, moved to HSE06's gap, without excitons, local fields, phonons or spin–orbit coupling", "program": "dft", "known_error": "In our tests on 54 crystals with direct gaps over 1.2 eV, it missed the refractive index measured below the gap by 3% on average, while Abbe numbers were about a quarter too high, and absorption near the edge was often only half the measured."}, "notes": ["The onsets share the error of HSE06's gap. In our tests on 150 semiconductors to which it gave 1 to 4 eV, HSE06 missed the measured gap by 0.3 eV on average, and was up to about 1 eV too narrow in ionic ones.", "The remaining notes are on the crystal's structure and ground state.", "The gap in r²SCAN is typically 20 to 30% too narrow, by our tests."], "caution": "The crystal's structure or ground state is in some doubt; see the notes after the results.", "structure": {"cell": {"a": 3.881, "c": 6.566}, "sites": [["Ca", "1a", 0, 0, 0], ["Ca", "2d", "1/3", "2/3", 0.3393], ["N", "2d", "1/3", "2/3", 0.763]], "relaxed_in": "r²SCAN", "starting_structure": "a calculated one from the Alexandria database"}, "values": {"refractive_index_at_long_wavelengths": 2.33, "electronic_permittivity": 5.44, "refractive_index_at_589_nm": 2.52, "refractive_index_at_589_nm_by_polarisation": {"across c": 2.51, "along c": 2.55}, "birefringence_at_long_wavelengths": 0.027, "birefringence_at_589_nm": 0.041, "abbe_number": 8.2, "onset_of_direct_absorption_at_1_per_μm_eV": 2.98, "onset_above_band_gap_eV": 0.16, "onset_of_direct_absorption_at_10_per_μm_eV": 3.1, "direct_absorption_at_589_nm_per_μm": 0, "efficiency_of_an_ideal_solar_cell_0.5_μm_thick_by_direct_absorption_percent": 4.6}, "ground_state": {"method": "r²SCAN", "program": "dft", "energy_above_hull_meV_per_atom": 87, "magnetic_order": "none"}, "notes_on_the_results": {"notes": ["Every transition is moved up by 0.37 eV, which makes the least direct gap 2.95 eV, as in HSE06. The band gap in HSE06 is 2.82 eV, and without phonons nothing is absorbed between the two.", "The transition across r²SCAN's least direct gap, at Γ, is allowed: its Kane energy 2|p|²/m is 2.70 eV, as a mean over polarisations (0.00 across c and 8.1 along c).", "The polarisations' onsets lie close together: their spread, from where one reaches 1 per μm to where all do, is 0.07 eV.", "Up to 10 eV, the mean ε₂, smoothed by 0.1 eV, has peaks of 7.7 at 4.6 eV, 4.8 at 5.9 eV and 6.7 at 7.7 eV.", "Sunlight (AM1.5G) offers 3.0 mA/cm² above the band gap of 2.82 eV, of which a film 500 nm thick on a mirror, with no reflection at its front, absorbs 2.0 by direct transitions. With only the radiative loss of a perfect absorber with that gap, a film's efficiency would be 4.6%.", "The remaining notes are on the crystal's structure and ground state.", "The crystal lies 87 meV per atom above another structure of this formula, one from the Materials Project in space group Ia-3."]}, "run_times": {"this_property": ["HSE06 single point with band energies (5 atoms, 144 k-points, bands at 1 k-point): 6 s on 16 vCPUs (Intel Xeon).", "r²SCAN single point with independent-particle optics (5 atoms, 243 k-points, 53 bands, k·p interpolation between the k-points): 16 s on 4 vCPUs (Intel Xeon).", "r²SCAN single point with independent-particle optics (5 atoms, 243 k-points, 1 k-point for the optics, 25 empty bands): 4 s on 4 vCPUs (Intel Xeon).", "Together these used 2.9 vCPU-minutes."]}}